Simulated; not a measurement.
{"formula": "Ca2AlTiSi2O9F", "space_group": "P1", "property": "surface energy and band edges", "of": {"face": "(0 1 0)", "terminations": ["Ca, with O at 0.19 Å, O at 1.38 Å, Ca at 1.59 Å, SiO at 1.74 Å, O at 2.07 Å, O at 2.70 Å and O at 2.91 Å beneath it as cut", "SiO, with O at 0.34 Å, O at 0.97 Å and F at 1.18 Å beneath it as cut"]}, "method": {"name": "r²SCAN on a slab", "program": "dft"}, "notes": ["The cut breaks 13.7 Ca–O (2.36 to 2.68 Å), 2.7 Ca–F (2.27 Å), 2.7 Si–O (1.65 Å) and 2.7 Ti–O (1.96 Å) bonds per nm², besides 2.7 Ca–O (3.14 Å) contacts, for the two new faces together.", "The slab's two sides differ, so its energy and stress are their means, and any pair of numbers is in the order of the terminations.", "The slab is bare and stoichiometric. A learned potential (PET-OMat) chose its cut.", "The remaining notes are on the crystal's structure and ground state.", "In a wide-gap oxide of Ti, V, Nb, Ta, Mo or W, the gap in r²SCAN is typically 0 to 15% below the measured edge of absorption, by our tests."], "caution": "Some of these results are doubtful; see the notes after them.", "structure": {"cell": {"a": 5.358, "b": 5.423, "c": 7.043, "alpha": 104.78, "beta": 104.12, "gamma": 105.8}, "sites": [["Ca", "1a", 0, 0, 0], ["Ca", "1a", 0.3387, 0.6746, 0.5297], ["Al", "1a", 0.6697, 0.3357, 0.7703], ["Ti", "1a", 0.6754, 0.3291, 0.2452], ["Si", "1a", 0.3473, 0.6474, 0.0104], ["Si", "1a", 0.9886, 0.0255, 0.5226], ["O", "1a", 0.0405, 0.5762, 0.8498], ["O", "1a", 0.2966, 0.0979, 0.6802], ["O", "1a", 0.3574, 0.4466, 0.1506], ["O", "1a", 0.4187, 0.9559, 0.1724], ["O", "1a", 0.5619, 0.6423, 0.8804], ["O", "1a", 0.7423, 0.2687, 0.0132], ["O", "1a", 0.772, 0.0322, 0.6495], ["O", "1a", 0.9148, 0.7136, 0.3686], ["O", "1a", 0.983, 0.2259, 0.3832], ["F", "1a", 0.5948, 0.4032, 0.5255]], "relaxed_in": "r²SCAN", "starting_structure": "a calculated one from the Materials Project", "slab": {"atoms": 80, "thickness_A": 24.5, "surface_cell": {"a": 5.36, "b": 7.04, "gamma": 75.9}}}, "values": {"mean_surface_energy_J_per_m2": null, "ionisation_energy_eV": null, "electron_affinity_eV": null}, "ground_state": {"method": "r²SCAN", "program": "dft", "energy_above_hull_meV_per_atom": 0, "magnetic_order": "none"}, "notes_on_the_results": {"notes": ["As cut, the slab has an electric field inside, from a polar cut or from charge that passes between its sides, and it wasn't relaxed. Another termination of this face needn't have one. Such a field tilts a slab's levels, and makes its energy depend on its thickness. So its figures are unreliable, and none is given as a value.", "The remaining notes are on the crystal's structure and ground state.", "Learned potentials relaxed some other structures of this formula and put them higher, and DFT didn't calculate them, so one may still be lower."], "on_the_method": {"known_error": "None applies, since it gives no value."}}, "run_times": {"this_property": ["The learned potential PET-OMat, first guess at the structure, which DFT may not use (16 atoms): 13 s on 4 vCPUs (Intel Xeon).", "The learned potential PET-OMat, screening and relaxations of candidate slabs, 5 runs (at most 128 atoms): from 3.9 min (1 face) to 19 min (17 faces) on 16 vCPUs (AMD EPYC), summing to 38 min.", "r²SCAN single point, 12 runs: from 16 s (64 atoms, 4 k-points, cell with vacuum) to 4.8 min (80 atoms, 88 k-points, cell with vacuum) on 16 vCPUs, summing to 17 min.", "r²SCAN single point, 6 runs (16 atoms): from 14 s (60 k-points) to 3.3 min (1,120 k-points) on 4 vCPUs, summing to 4.7 min.", "r²SCAN relaxation in a fixed cell (64 atoms, 6 k-points, cell with vacuum, 6 steps): 1.9 min on 4 vCPUs (Intel Xeon 6975P-C).", "r²SCAN relaxation in a fixed cell (96 atoms, 6 k-points, cell with vacuum, 7 steps): 60 s on 16 vCPUs (AMD EPYC).", "r²SCAN single point with band energies (96 atoms, 9 k-points, bands at 20 k-points, cell with vacuum): 1.9 min on 16 vCPUs (AMD EPYC).", "r²SCAN single point with band energies, 2 runs (16 atoms, bands at 1 k-point): 12 s (36 k-points) and 16 s (48 k-points) on 4 vCPUs (AMD EPYC).", "HSE06 single point with band energies (16 atoms, 36 k-points, bands at 3 k-points): 22 s on 16 vCPUs (AMD EPYC).", "HSE06 single point (64 atoms, 4 k-points, cell with vacuum): 55 s on 16 vCPUs (AMD EPYC).", "Together these used 16 vCPU-hours.", "These runs were for 6 cuts of its faces together."]}}